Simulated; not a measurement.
{"formula": "MnMoO4", "space_group": "P2/c", "property": "lattice thermal conductivity", "of": {"temperature_K": 600}, "method": {"name": "the phonons' Boltzmann equation with three-phonon, four-phonon and isotope scattering but none by spins, and wave-like tunnelling between branches, on forces from r²SCAN+U", "program": "The DFT code, phono3py 4.13 and FourPhonon 1.3, with our own scripts for the force constants", "known_error": "In our test of r²SCAN near 300 K on 7 crystals with such strongly damped phonons, it was typically a factor of 1.4 from the measured value, and mostly too low. None of those was a metal or a magnet, or held hydrogen."}, "notes": ["The crystal is taken as perfectly ordered, and any mixing of its elements on one kind of site, as in a solid solution, would usually lower the conductivity, and greatly if their masses differ widely.", "The conductivity is a mean over directions, for the perfect lattice as it is at 0 K, whether or not that survives to this temperature.", "The force constants were fitted to the forces in 58 randomly displaced supercells, with Born charges found by perturbation theory with PBEsol+U, on the crystal as relaxed in that, with a U of 3.9 eV on Mn and 4.38 eV on Mo.", "The forces are those of the antiferromagnetic state that was calculated, at 0 K. Heat that the spins carry is left out, and so is their scattering of phonons. That scattering would lower the lattice's part, above all where the spins are disordered. In our test at 300 K, MnF₂, MnO and MnTe, and NiO and Fe₂O₃ with a U, came out at 0.7 to 1.4 times their measured conductivities, but Cr₂O₃ at 3.4 times.", "The strongest bonds set the cubic forces' share, which says little of a loosely held atom.", "The carriers' medians are weighted by the heat that each mode carries, and that of the free path needn't be the product of the other two. These medians follow whichever modes still carry the heat, so more scattering can raise them.", "The carriers' speed along a direction is only its part that way, and the figures that name no direction are of the mean.", "Branches are counted from the lowest at each wavevector.", "The phonons' mesh has 729 wavevectors, and a listed mode's share of the heat is that of all its equivalent wavevectors together. The modes nearest Γ also stand for the longer waves that the mesh misses, so their shares, and those of the lowest frequencies, depend on the mesh.", "Tunnelling between branches is in the conductivity, and is left out of the shares of the heat and of the medians.", "The grains' walls are taken to scatter every phonon. The values by axis within one grain have the bulk crystal's tunnelling.", "An element's sites are numbered in the order in which the structure lists them.", "The heat capacity and the diffusivity too are the vibrations' alone.", "Wavevectors q are in the reciprocal axes of the conventional cell.", "The remaining notes are on the crystal's structure and ground state.", "In our tests on oxides of divalent Mn or Ni, the gap in r²SCAN with a U was mostly too narrow, by up to 1.8 eV.", "r²SCAN+U can choose the wrong magnetic order, or give one to a crystal that really has none."], "caution": "Some of these results are doubtful; see the notes after them.", "values": {"conductivity_W_per_m_K": 2.6, "conductivity_by_axis_W_per_m_K": {"a": 2.5, "b": 1.6, "c": 3.8}, "isotopically_pure_conductivity_W_per_m_K": 2.6, "conductivity_in_100_nm_grains_W_per_m_K": 2.4, "conductivity_by_axis_within_one_100_nm_grain_W_per_m_K": {"a": 2.3, "b": 1.5, "c": 3.5}, "frequency_below_which_heat_is_carried_in_100_nm_grains_cm-1": {"50%": 97, "90%": 359}, "percent_of_heat_by_the_lowest_three_branches_in_100_nm_grains": 59, "lattice_thermal_diffusivity_mm2_per_s": 0.79, "isochoric_heat_capacity_MJ_per_m3_K": 3.33, "heat_carriers": {"median_free_path_nm": 4.3, "median_speed_km_per_s": 2.9, "median_lifetime_ps": 1.5, "percent_of_heat_capacity_that_carries_half_the_heat": 2.0}, "heat_carriers_along_the_best_direction": {"median_speed_km_per_s": 2.3, "median_lifetime_ps": 1.4, "percent_of_heat_capacity_that_carries_half_the_heat": 1.6}, "heat_carriers_along_the_worst_direction": {"median_speed_km_per_s": 1.8, "median_lifetime_ps": 1.9, "percent_of_heat_capacity_that_carries_half_the_heat": 0.5}, "frequency_below_which_heat_is_carried_cm-1": {"50%": 87, "90%": 336}, "percent_of_heat_by_frequency_cm-1": {"0 to 100": 56, "100 to 200": 24, "200 to 300": 9, "300 to 400": 4, "400 to 500": 1, "500 to 600": 1, "600 to 700": 3, "over 700": 4}, "percent_of_heat_by_branch": {"1": 19, "2": 23, "3": 21, "4": 5, "5": 2, "6": 3, "7 to 36": 27}, "modes_that_carry_the_most_heat": [{"branch": 3, "at": "q = (0, 0, 1/9)", "equivalent_wavevectors": 2, "frequency_cm-1": 52, "speed_km_per_s": 6.9, "lifetime_ps": 7.9, "percent_of_heat": 2.9}, {"branch": 3, "at": "q = (1/9, 0, 0)", "equivalent_wavevectors": 2, "frequency_cm-1": 47, "speed_km_per_s": 6.0, "lifetime_ps": 10, "percent_of_heat": 2.9}, {"branch": 3, "at": "q = (0, 1/9, 0)", "equivalent_wavevectors": 2, "frequency_cm-1": 36, "speed_km_per_s": 5.5, "lifetime_ps": 10, "percent_of_heat": 2.0}, {"branch": 3, "at": "q = (0, 1/9, 1/9)", "equivalent_wavevectors": 4, "frequency_cm-1": 61, "speed_km_per_s": 6.0, "lifetime_ps": 2.9, "percent_of_heat": 1.4}, {"branch": 2, "at": "q = (0, 0, 1/9)", "equivalent_wavevectors": 2, "frequency_cm-1": 27, "speed_km_per_s": 3.6, "lifetime_ps": 13, "percent_of_heat": 1.3}, {"branch": 2, "at": "q = (1/9, 0, 0)", "equivalent_wavevectors": 2, "frequency_cm-1": 28, "speed_km_per_s": 3.6, "lifetime_ps": 12, "percent_of_heat": 1.3}, {"branch": 1, "at": "q = (1/9, 1/9, 0)", "equivalent_wavevectors": 4, "frequency_cm-1": 28, "speed_km_per_s": 3.0, "lifetime_ps": 9.5, "percent_of_heat": 1.1}, {"branch": 2, "at": "q = (1/9, 0, 1/9)", "equivalent_wavevectors": 2, "frequency_cm-1": 36, "speed_km_per_s": 3.2, "lifetime_ps": 15, "percent_of_heat": 1.0}], "heat_capacity_weighted_anharmonic_linewidth_percent_of_frequency": 5.2, "cubic_forces_at_classical_thermal_displacements_percent_of_harmonic": 22, "four_phonon_percent_of_heat_carrying_phonons_scattering": 12, "tunnelling_percent_of_conductivity": 22}, "structure": {"cell": {"a": 4.803, "b": 5.765, "c": 4.958, "beta": 90.62}, "sites": [["Mn", "2e", 0, 0.1867, 0.25], ["Mo", "2f", 0.5, 0.6864, 0.25], ["O", "4g", 0.248, 0.1242, 0.6015], ["O", "4g", 0.2874, 0.3966, 0.0542]], "relaxed_in": "r²SCAN+U (U = 1.7 eV on Mn and 2.7 eV on Mo)", "starting_structure": "a calculated one from the Materials Project"}, "ground_state": {"method": "r²SCAN+U", "program": "dft", "energy_above_hull_meV_per_atom": 0, "magnetic_order": "antiferromagnetic"}, "notes_on_the_results": {"notes": ["The conductivity would be 11% higher without four-phonon scattering, and 1% lower in the relaxation-time approximation.", "Our own correction for the longest sound waves, which phono3py's mesh samples poorly, gives 8% of the conductivity.", "Tunnelling isn't calculated again for the mean values without four-phonon scattering, with one isotope of each element and in grains, but is held at 0.57 W/(m K).", "By the fitted force constants, the lowest optical mode at Γ is 102 cm⁻¹, moving the atoms mostly along a, with 66% of its kinetic energy on Mo, 20% on Mn and 14% on O; and the lowest mode of the waves that double the cell, at q = (0, 1/2, 0), is 40 cm⁻¹, with 56% of its kinetic energy on Mo, 28% on Mn and 16% on O (13% on O1). Under 40 cm⁻¹ the fit can be off by tens of cm⁻¹, and can hide a weak instability. But a separate calculation by frozen waves gave 23 cm⁻¹ for the lowest mode of the waves that double the cell. So at least one of the two calculations is off there, and the conductivity may be too.", "At 600 K its phonons are strongly damped. Heat then also shifts their frequencies, which is left out, and can change the value by a third or more.", "A separate calculation of its harmonic spectrum, by frozen waves, found no imaginary mode at its own wavevectors."]}, "run_times": {"this_property": ["Drawing of randomly displaced supercells: 3 s on 4 vCPUs (AMD EPYC).", "r²SCAN+U single point, 62 runs (spin-polarised): from 35 s (72 atoms, 12 k-points) to 2.5 min (120 atoms, 12 k-points) on 16 vCPUs (AMD EPYC), summing to 66 min.", "PBEsol+U single point, 2 runs (24 atoms, spin-polarised): 14 s (36 k-points) and 28 s (144 k-points) on 4 vCPUs (AMD EPYC).", "PBEsol+U relaxation (24 atoms, 36 k-points, spin-polarised, 5 steps): 34 s on 4 vCPUs (Intel Xeon 6975P-C).", "PBEsol+U single point with band energies, 3 runs (24 atoms, 144 k-points, spin-polarised): from 34 s (bands at 20 k-points) to 76 s (bands at 94 k-points) on 4 vCPUs, summing to 3.0 min.", "PBEsol+U DFPT permittivity and Born charges with their ground state (24 atoms, 75 k-points, 144-point k-mesh for the field's response in a reduced basis, spin-polarised): 6.4 min on 16 vCPUs (AMD EPYC).", "phono3py and FourPhonon, phonon Boltzmann transport with three-phonon scattering and randomly sampled four-phonon processes, after a fit of force constants to given forces (12 atoms, 729 three-phonon q-points): 6.9 min on 16 vCPUs (AMD EPYC).", "Together these used 21 vCPU-hours."]}}